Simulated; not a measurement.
{"formula": "BaAg2SiTe2S2", "space_group": "C2", "property": "band gap under pressure", "method": {"name": "r²SCAN+rVV10, from cells of slightly less and more volume with the shape and atoms relaxed, at 0 K", "program": "dft", "known_error": "In our tests of r²SCAN on nine mostly stiff crystals without moments, the gap's dE/d ln V was on average 1.0 eV from the measured one and its dE/dP 7 meV per GPa, though a soft crystal's error per GPa can be many times that."}, "notes": ["The slopes leave out spin–orbit coupling, which can change them.", "The remaining notes are on the crystal's structure and ground state.", "r²SCAN+rVV10 puts Cu's and Ag's filled d levels too high, so such a compound's gap is typically 0.6 to 1.1 eV too narrow, and can close."], "caution": "Some of these results are doubtful; see the notes after them.", "structure": {"cell": {"a": 10.707, "b": 7.054, "c": 7.088, "beta": 126.57}, "sites": [["Ag", "4c", 0.1909, 0, 0.6704], ["Ba", "2a", 0, 0.0777, 0], ["Si", "2b", 0, 0.4816, 0.5], ["Te", "4c", 0.1336, 0.6969, 0.8514], ["S", "4c", 0.1617, 0.318, 0.4877]], "relaxed_in": "r²SCAN+rVV10", "starting_structure": "a calculated one from the Open Quantum Materials Database"}, "values": {"gap_slope_with_pressure_meV_per_GPa": null, "gap_slope_with_log_volume_eV": null, "least_direct_gap_slope_with_log_volume_eV": null, "hydrostatic_bulk_modulus_GPa": null}, "ground_state": {"method": "r²SCAN+rVV10", "program": "dft", "energy_above_hull_meV_per_atom": 85, "band_gap_eV": 0.85, "band_gap_with_spin_orbit_eV": 0.85, "magnetic_order": "none"}, "notes_on_the_results": {"notes": ["Under pressure the cell has a strain that costs next to nothing, so no slope is given.", "Its elastic constants didn't settle whether the structure is mechanically stable, and these results are for it with its symmetry kept."]}, "run_times": {"this_property": ["r²SCAN+rVV10 relaxation in a fixed cell, 5 runs (8 atoms, 192 k-points): from 29 s (12 steps) to 51 s (7 steps) on 16 vCPUs, summing to 3.5 min."]}}